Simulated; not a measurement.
{"material": "amorphous Ti₀.₇Ga₀.₃O₁.₈₅ on monolayer MoTe₂", "family": "amorphous insulators on monolayer channels", "design": {"channel": "MoTe2", "host": "Ti", "guest": "Ga", "share": 0.3, "nitrogen": 0}, "what": "one periodic stack of amorphous Ti₀.₇Ga₀.₃O₁.₈₅ and monolayer MoTe₂, with two interfaces", "formula": "Ga16Mo12Ti37H8O102Te24", "method": "A stack is periodic, with one perfect trigonal prismatic sheet of 12 formula units between the two faces of a film of the insulator. The film was melted and quenched alone by the learned potential PET-MAD, with every mass set to 25 u, and four hydrogens on each face, which extra anions balance (two H₂O in an oxide). Restraints kept it within 21 Å, the anions apart, and each hydrogen on an anion near its face. That potential, with D3's dispersion, laid the sheet on the film and set the stack's height. Then r²SCAN+rVV10 relaxed its atoms for up to about eight steps at Γ, and r²SCAN at one other k-point lined up the sheet and the film's middle by the potentials at their atoms. The insulator's edges are medians over 6 cells of the glass alone, which PET-MAD quenched and r²SCAN relaxed. They are from PBE0 with 1/ε∞ of exact exchange, in one snapshot of PET-MAD's zero-point and 300 K vibrations. The sheet is cut from the 2H crystal, as r²SCAN+rVV10 relaxes that. Its edges are the free sheet's in HSE06, each moved as spin–orbit coupling moves r²SCAN's. The code is our DFT code, but for the crystal, the spin–orbit shifts and the glass's ε∞, which are VASP's.", "check_against_measurements": {"summary": "This method failed its check, against 20 barriers for holes by photoemission on MoS₂ and WS₂ of one or more layers. A change of insulator was 1.31 eV off (root mean square), where 0.5 was allowed and predicting no change gives 1.28. The values were 1.0 eV off, and the worst, one each of TiO₂ and ZnO, 2.5 eV. Three changes of channel on silica were 0.95 eV off, against 0.57. Six conduction edges by internal photoemission were from 0.4 eV too low to 1.4 eV too high. These figures are from before hydrogen was tethered to the anions in the melt. The channel's gap, which the barrier for electrons subtracts, is unchecked, as are the density, the permittivity and the bonds.", "properties": {}}, "caveats": ["The barriers rest on the dipoles of the film's faces, which the potential and the assumed amount of hydrogen set, and the standard errors leave that out. The potential feels no long-range field, and nothing keeps a film unpolarised. So a stack's barriers are for the film's middle, between faces whose own can differ by 2 eV. An insulator that is grown on a sheet may meet it quite differently, and its screening of the sheet's gap isn't included.", "A stack has a gap if r²SCAN gives it over 0.3 eV at its one k-point. The others are averaged in, and the mean is unsound if they are the majority.", "By our own rule, a cell is partly crystallised if its cations' strongest Bragg peak is over half a perfect crystal's. Glassy ones have 0.15 to 0.4 of it, and some lie between.", "The hybrid's gaps of these glasses can miss those of real films by about 2 eV either way. Silica's is 9.9 eV against a measured 8.9 (Afanas'ev and Stesmans, 2000).", "The quick quench leaves defects in some films, such as molecules of water, or silicon with under four anions."], "this_stack": {"electron_barrier_ev": 0.003, "hole_barrier_ev": 3.644, "r2scan_gap_at_one_k_point_ev": 0.748}, "mean_of_all_stacks": {"electron_barrier_ev": 0.142, "hole_barrier_ev": 3.504, "percent_with_a_gap": 100.0}, "partly_crystallised": false, "strongest_bragg_peak_of_the_cations": 0.174, "closest_pair_across_without_hydrogen": {"atoms": "Te–O", "angstrom": 2.83}, "hydrogens_on_no_anion": 0, "oxygens_with_two_or_more_hydrogens": 1, "quench_ps": 15.0, "structure_from_learned_potential": {"lattice_angstrom": [[12.271, 0.0, 0.0], [-6.135, 10.627, 0.0], [0.0, 0.0, 23.723]], "sites_fractional": [["Mo", 0.1878, 0.6622, 0.0544], ["Te", 0.8567, 0.3315, 0.9774], ["Te", 0.8554, 0.3304, 0.1287], ["Mo", 0.3554, 0.9973, 0.054], ["Te", 0.0239, 0.6657, 0.9781], ["Te", 0.0217, 0.6626, 0.1303], ["Mo", 0.1884, 0.165, 0.0546], ["Te", 0.8568, 0.8298, 0.9796], ["Te", 0.8548, 0.8297, 0.1306], ["Mo", 0.356, 0.498, 0.0527], ["Te", 0.0221, 0.1635, 0.9781], ["Te", 0.0229, 0.1659, 0.1301], ["Mo", 0.5237, 0.8299, 0.0543], ["Te", 0.1884, 0.4973, 0.9773], ["Te", 0.1903, 0.4961, 0.1295], ["Mo", 0.5246, 0.3302, 0.0509], ["Te", 0.187, 0.9985, 0.9806], ["Te", 0.1904, 0.9991, 0.1308], ["Mo", 0.6885, 0.6633, 0.054], ["Te", 0.3542, 0.3296, 0.9771], ["Te", 0.3607, 0.3321, 0.1263], ["Mo", 0.8562, 0.9975, 0.0546], ["Te", 0.5231, 0.6642, 0.9774], ["Te", 0.5215, 0.6618, 0.1297], ["Mo", 0.6896, 0.163, 0.0523], ["Te", 0.3554, 0.8287, 0.9802], ["Te", 0.3556, 0.8301, 0.1297], ["Mo", 0.8564, 0.4982, 0.0533], ["Te", 0.521, 0.1602, 0.9762], ["Te", 0.5247, 0.1659, 0.1273], ["Mo", 0.0227, 0.8303, 0.0555], ["Te", 0.6912, 0.4992, 0.9768], ["Te", 0.6875, 0.495, 0.1288], ["Mo", 0.0232, 0.3313, 0.0535], ["Te", 0.6896, 0.9949, 0.9774], ["Te", 0.6891, 0.9982, 0.1295], ["O", 0.4301, 0.4933, 0.4388], ["O", 0.9047, 0.5209, 0.8027], ["Ti", 0.9399, 0.6857, 0.3038], ["O", 0.7036, 0.8301, 0.6496], ["O", 0.7777, 0.1216, 0.3566], ["O", 0.5818, 0.3824, 0.4607], ["Ti", 0.8077, 0.0541, 0.5011], ["Ti", 0.5357, 0.6087, 0.7598], ["O", 0.9568, 0.3827, 0.3657], ["O", 0.2413, 0.9124, 0.8807], ["Ti", 0.6892, 0.7173, 0.3433], ["Ti", 0.0083, 0.8077, 0.6629], ["Ga", 0.6249, 0.2168, 0.7321], ["O", 0.5327, 0.6695, 0.5913], ["O", 0.4886, 0.0391, 0.7455], ["Ti", 0.4973, 0.6113, 0.5183], ["Ga", 0.544, 0.8625, 0.4316], ["O", 0.9274, 0.0377, 0.6276], ["O", 0.0408, 0.6912, 0.473], ["O", 0.4556, 0.2604, 0.2366], ["O", 0.6468, 0.2189, 0.6535], ["O", 0.2281, 0.2578, 0.7906], ["O", 0.4789, 0.1245, 0.4392], ["O", 0.3672, 0.7807, 0.6175], ["Ti", 0.8273, 0.1283, 0.7559], ["O", 0.7319, 0.5272, 0.6063], ["Ti", 0.9705, 0.9471, 0.5593], ["O", 0.2319, 0.6645, 0.8586], ["O", 0.4487, 0.4301, 0.5416], ["O", 0.3216, 0.2313, 0.4538], ["O", 0.3579, 0.1757, 0.5604], ["Ti", 0.8192, 0.5892, 0.7703], ["O", 0.8469, 0.9103, 0.3179], ["Ti", 0.3337, 0.3277, 0.6087], ["Ti", 0.4389, 0.9095, 0.553], ["Ti", 0.5341, 0.9182, 0.7641], ["O", 0.083, 0.1274, 0.2685], ["O", 0.8196, 0.5388, 0.4982], ["O", 0.8993, 0.965, 0.8436], ["O", 0.3702, 0.0534, 0.6475], ["O", 0.9633, 0.2142, 0.816], ["O", 0.1602, 0.6204, 0.5476], ["O", 0.0813, 0.6292, 0.3194], ["Ti", 0.5812, 0.4312, 0.703], ["Ga", 0.9732, 0.5601, 0.5329], ["Ti", 0.7007, 0.6905, 0.6152], ["O", 0.4238, 0.8462, 0.4851], ["Ti", 0.3134, 0.3679, 0.4856], ["O", 0.0067, 0.4597, 0.4846], ["O", 0.5794, 0.7514, 0.4731], ["O", 0.2808, 0.8474, 0.34], ["O", 0.9994, 0.6471, 0.6046], ["O", 0.7351, 0.281, 0.4358], ["O", 0.637, 0.6014, 0.6789], ["O", 0.9856, 0.9021, 0.7164], ["Ga", 0.2469, 0.1683, 0.3845], ["O", 0.7823, 0.2595, 0.7673], ["Ga", 0.2458, 0.0157, 0.5893], ["Ga", 0.281, 0.6005, 0.7999], ["O", 0.4849, 0.3287, 0.6408], ["O", 0.5362, 0.5961, 0.328], ["O", 0.5124, 0.273, 0.7462], ["O", 0.9987, 0.7478, 0.3758], ["O", 0.9157, 0.6545, 0.701], ["O", 0.9181, 0.2133, 0.4733], ["O", 0.5307, 0.3684, 0.3512], ["Ga", 0.938, 0.421, 0.7593], ["O", 0.1201, 0.4602, 0.777], ["Ti", 0.1885, 0.6987, 0.6202], ["O", 0.6684, 0.0289, 0.4591], ["O", 0.9862, 0.0867, 0.5233], ["O", 0.2324, 0.205, 0.6722], ["Ti", 0.855, 0.5108, 0.6467], ["Ti", 0.8589, 0.2753, 0.6188], ["Ga", 0.1455, 0.8481, 0.4993], ["O", 0.4107, 0.5705, 0.8099], ["O", 0.7816, 0.9033, 0.5438], ["O", 0.4784, 0.9303, 0.8484], ["O", 0.2123, 0.2743, 0.5521], ["Ga", 0.4852, 0.2221, 0.3057], ["O", 0.5999, 0.3061, 0.5506], ["O", 0.4335, 0.4246, 0.7308], ["Ga", 0.0582, 0.2601, 0.5262], ["O", 0.8769, 0.744, 0.8009], ["O", 0.8063, 0.5161, 0.3849], ["O", 0.7866, 0.6683, 0.2998], ["O", 0.5077, 0.9677, 0.3785], ["O", 0.1663, 0.5712, 0.662], ["Ti", 0.1771, 0.3043, 0.2803], ["O", 0.3867, 0.7711, 0.7723], ["Ti", 0.002, 0.461, 0.3025], ["Ga", 0.9045, 0.3366, 0.4371], ["O", 0.9122, 0.0386, 0.7398], ["O", 0.2182, 0.6419, 0.4204], ["Ti", 0.5119, 0.1906, 0.6116], ["O", 0.8849, 0.5077, 0.265], ["O", 0.4522, 0.0452, 0.2606], ["O", 0.7979, 0.135, 0.677], ["O", 0.7486, 0.6969, 0.4125], ["O", 0.5867, 0.9183, 0.6916], ["O", 0.1253, 0.9745, 0.5263], ["O", 0.2714, 0.0726, 0.7514], ["O", 0.647, 0.5354, 0.7787], ["O", 0.7935, 0.1316, 0.5715], ["Ga", 0.1153, 0.3059, 0.775], ["O", 0.5873, 0.9219, 0.5856], ["O", 0.2339, 0.8981, 0.433], ["Ti", 0.7633, 0.8011, 0.4783], ["Ti", 0.2965, 0.8248, 0.8367], ["O", 0.0893, 0.3945, 0.271], ["O", 0.1729, 0.8284, 0.6673], ["O", 0.6262, 0.2322, 0.3407], ["Ti", 0.735, 0.99, 0.6283], ["Ti", 0.6536, 0.1279, 0.3932], ["Ti", 0.6683, 0.477, 0.5313], ["Ga", 0.8839, 0.6618, 0.4367], ["Ti", 0.4677, 0.2156, 0.4959], ["Ti", 0.1899, 0.5485, 0.4837], ["O", 0.2963, 0.3711, 0.2354], ["O", 0.0245, 0.325, 0.5928], ["Ti", 0.8473, 0.8686, 0.778], ["Ti", 0.308, 0.9665, 0.7209], ["O", 0.2741, 0.3186, 0.3498], ["O", 0.0269, 0.8423, 0.2722], ["O", 0.0624, 0.2659, 0.7008], ["O", 0.2265, 0.8439, 0.7738], ["O", 0.6282, 0.8345, 0.3677], ["Ti", 0.1571, 0.7348, 0.3839], ["Ti", 0.0188, 0.9785, 0.3056], ["O", 0.2558, 0.8739, 0.5592], ["Ga", 0.7852, 0.9807, 0.3673], ["Ti", 0.0388, 0.0749, 0.6816], ["O", 0.6761, 0.7733, 0.774], ["O", 0.6734, 0.6368, 0.5288], ["O", 0.7408, 0.4403, 0.7105], ["Ti", 0.3666, 0.9885, 0.3879], ["O", 0.9099, 0.8097, 0.4953], ["O", 0.8534, 0.4054, 0.5829], ["Ti", 0.6665, 0.3748, 0.3961], ["O", 0.8814, 0.7898, 0.6097], ["O", 0.3329, 0.5624, 0.5183], ["Ga", 0.1399, 0.4095, 0.6527], ["Ti", 0.33, 0.2466, 0.7391], ["O", 0.6987, 0.0133, 0.7927], ["O", 0.1643, 0.3757, 0.4685], ["O", 0.0961, 0.9846, 0.626], ["Ga", 0.4423, 0.45, 0.3659], ["O", 0.4942, 0.0787, 0.5488], ["Ti", 0.5049, 0.7659, 0.6471], ["O", 0.0915, 0.037, 0.3727], ["O", 0.9252, 0.4063, 0.6807], ["O", 0.2976, 0.4383, 0.6354], ["O", 0.3417, 0.1072, 0.3474], ["O", 0.4614, 0.6588, 0.7029], ["O", 0.8274, 0.9557, 0.4392], ["H", 0.4151, 0.3114, 0.2393], ["H", 0.3922, 0.0447, 0.234], ["H", 0.7961, 0.4561, 0.2581], ["H", 0.4081, 0.9636, 0.2792], ["H", 0.5128, 0.0122, 0.8653], ["H", 0.2053, 0.9527, 0.8586], ["H", 0.8928, 0.9196, 0.8779], ["H", 0.9571, 0.1396, 0.8348]]}, "structure_after_r2scan": {"lattice_angstrom": [[12.271, 0.0, 0.0], [-6.135, 10.627, 0.0], [0.0, 0.0, 23.723]], "sites_fractional": [["Mo", 0.2109, 0.6856, 0.0543], ["Te", 0.8952, 0.3699, 0.9841], ["Te", 0.8926, 0.3672, 0.1236], ["Mo", 0.3939, 0.0499, 0.0543], ["Te", 0.058, 0.7015, 0.9767], ["Te", 0.0601, 0.7009, 0.1339], ["Mo", 0.2141, 0.1914, 0.0567], ["Te", 0.8943, 0.8682, 0.9867], ["Te", 0.8925, 0.8682, 0.1248], ["Mo", 0.3948, 0.5517, 0.0539], ["Te", 0.0621, 0.203, 0.9766], ["Te", 0.0593, 0.2039, 0.134], ["Mo", 0.576, 0.868, 0.0539], ["Te", 0.2263, 0.5339, 0.9755], ["Te", 0.2281, 0.5357, 0.1336], ["Mo", 0.5771, 0.3685, 0.0525], ["Te", 0.2258, 0.0402, 0.9784], ["Te", 0.229, 0.0372, 0.1347], ["Mo", 0.7112, 0.6859, 0.0545], ["Te", 0.3936, 0.3692, 0.9846], ["Te", 0.4001, 0.3733, 0.1221], ["Mo", 0.8936, 0.0503, 0.0547], ["Te", 0.5609, 0.7017, 0.9746], ["Te", 0.5605, 0.7023, 0.1335], ["Mo", 0.714, 0.1864, 0.0526], ["Te", 0.3922, 0.8668, 0.9856], ["Te", 0.3934, 0.8672, 0.1233], ["Mo", 0.8928, 0.5491, 0.055], ["Te", 0.5596, 0.1994, 0.9741], ["Te", 0.5646, 0.2026, 0.1311], ["Mo", 0.0756, 0.8692, 0.0558], ["Te", 0.7289, 0.5365, 0.9746], ["Te", 0.7251, 0.5331, 0.1332], ["Mo", 0.0749, 0.3694, 0.0549], ["Te", 0.7284, 0.0338, 0.9744], ["Te", 0.7263, 0.0354, 0.1329], ["O", 0.4157, 0.4797, 0.4432], ["O", 0.8938, 0.5118, 0.8026], ["Ti", 0.9357, 0.6771, 0.2999], ["O", 0.6915, 0.8202, 0.6476], ["O", 0.7756, 0.1138, 0.3563], ["O", 0.5738, 0.3716, 0.4623], ["Ti", 0.8022, 0.0484, 0.4998], ["Ti", 0.5258, 0.6014, 0.7591], ["O", 0.9497, 0.3745, 0.3632], ["O", 0.2116, 0.891, 0.8847], ["Ti", 0.6855, 0.7083, 0.3436], ["Ti", 0.9979, 0.7995, 0.6625], ["Ga", 0.6145, 0.2061, 0.7333], ["O", 0.5244, 0.6563, 0.5904], ["O", 0.4787, 0.0308, 0.7429], ["Ti", 0.4843, 0.6016, 0.5143], ["Ga", 0.539, 0.8558, 0.4299], ["O", 0.9167, 0.0277, 0.6283], ["O", 0.0308, 0.6848, 0.4721], ["O", 0.454, 0.2587, 0.236], ["O", 0.6403, 0.2141, 0.6542], ["O", 0.2169, 0.2495, 0.7921], ["O", 0.4756, 0.1155, 0.4378], ["O", 0.3567, 0.7715, 0.6147], ["Ti", 0.8177, 0.1197, 0.7557], ["O", 0.7245, 0.5213, 0.6055], ["Ti", 0.962, 0.9414, 0.5601], ["O", 0.2243, 0.6608, 0.8569], ["O", 0.4326, 0.4207, 0.5439], ["O", 0.3137, 0.2141, 0.4533], ["O", 0.3526, 0.1688, 0.5592], ["Ti", 0.8108, 0.5821, 0.7708], ["O", 0.8428, 0.9, 0.3181], ["Ti", 0.3206, 0.3221, 0.6127], ["Ti", 0.4288, 0.9012, 0.5508], ["Ti", 0.5199, 0.9061, 0.7612], ["O", 0.08, 0.1179, 0.2706], ["O", 0.8125, 0.531, 0.4976], ["O", 0.8874, 0.9558, 0.8445], ["O", 0.3616, 0.0448, 0.646], ["O", 0.9516, 0.2041, 0.8165], ["O", 0.1435, 0.6074, 0.5494], ["O", 0.077, 0.6205, 0.3188], ["Ti", 0.5721, 0.4218, 0.7055], ["Ga", 0.9647, 0.5524, 0.5328], ["Ti", 0.6889, 0.6781, 0.6143], ["O", 0.4177, 0.8477, 0.4811], ["Ti", 0.3046, 0.3426, 0.4892], ["O", 0.9975, 0.4533, 0.4826], ["O", 0.5745, 0.7456, 0.4722], ["O", 0.2757, 0.8371, 0.3402], ["O", 0.9895, 0.6422, 0.6053], ["O", 0.7274, 0.2699, 0.4347], ["O", 0.628, 0.5916, 0.6786], ["O", 0.9754, 0.893, 0.7168], ["Ga", 0.2392, 0.1552, 0.3829], ["O", 0.7724, 0.2504, 0.7669], ["Ga", 0.2377, 0.009, 0.5884], ["Ga", 0.2703, 0.5972, 0.7977], ["O", 0.4745, 0.3199, 0.6417], ["O", 0.531, 0.585, 0.334], ["O", 0.5042, 0.2649, 0.7477], ["O", 0.9907, 0.7348, 0.3735], ["O", 0.9058, 0.6476, 0.7017], ["O", 0.9143, 0.2093, 0.4732], ["O", 0.5142, 0.3507, 0.354], ["Ga", 0.9289, 0.4124, 0.7603], ["O", 0.1082, 0.4526, 0.7768], ["Ti", 0.1792, 0.6926, 0.6204], ["O", 0.6632, 0.0215, 0.4576], ["O", 0.9781, 0.0821, 0.5244], ["O", 0.2223, 0.1996, 0.6737], ["Ti", 0.8471, 0.5038, 0.6469], ["Ti", 0.8428, 0.2629, 0.6189], ["Ga", 0.1331, 0.8433, 0.4978], ["O", 0.3986, 0.5644, 0.8073], ["O", 0.7736, 0.8988, 0.5436], ["O", 0.4694, 0.9195, 0.8441], ["O", 0.2006, 0.2591, 0.5554], ["Ga", 0.4762, 0.2095, 0.3032], ["O", 0.5943, 0.2981, 0.5521], ["O", 0.4217, 0.4153, 0.73], ["Ga", 0.0497, 0.2555, 0.5286], ["O", 0.8686, 0.7364, 0.8018], ["O", 0.7925, 0.4998, 0.3845], ["O", 0.7819, 0.6599, 0.3006], ["O", 0.5037, 0.9591, 0.376], ["O", 0.1569, 0.567, 0.6638], ["Ti", 0.1727, 0.2954, 0.2799], ["O", 0.3723, 0.7617, 0.7658], ["Ti", 0.9992, 0.4539, 0.2997], ["Ga", 0.8977, 0.3295, 0.4347], ["O", 0.9011, 0.028, 0.7398], ["O", 0.2097, 0.6336, 0.4207], ["Ti", 0.503, 0.1852, 0.6131], ["O", 0.8855, 0.5046, 0.2622], ["O", 0.4501, 0.0412, 0.2599], ["O", 0.788, 0.1253, 0.6764], ["O", 0.7497, 0.6926, 0.4136], ["O", 0.5747, 0.9091, 0.6879], ["O", 0.1188, 0.9717, 0.5266], ["O", 0.2586, 0.0642, 0.7477], ["O", 0.6362, 0.5261, 0.7777], ["O", 0.7822, 0.1239, 0.5712], ["Ga", 0.1043, 0.2983, 0.7775], ["O", 0.5763, 0.9109, 0.5823], ["O", 0.2238, 0.8905, 0.4321], ["Ti", 0.7589, 0.7949, 0.4788], ["Ti", 0.2861, 0.8225, 0.8411], ["O", 0.092, 0.3925, 0.2709], ["O", 0.1643, 0.82, 0.6679], ["O", 0.617, 0.2212, 0.3399], ["Ti", 0.7216, 0.9786, 0.6273], ["Ti", 0.6483, 0.1183, 0.3904], ["Ti", 0.6621, 0.4697, 0.5309], ["Ga", 0.8747, 0.6444, 0.4325], ["Ti", 0.4654, 0.2012, 0.4974], ["Ti", 0.1827, 0.5429, 0.4845], ["O", 0.2962, 0.358, 0.238], ["O", 0.0112, 0.3158, 0.5945], ["Ti", 0.8384, 0.8604, 0.7794], ["Ti", 0.2968, 0.9561, 0.7203], ["O", 0.263, 0.3075, 0.3521], ["O", 0.023, 0.8336, 0.271], ["O", 0.0488, 0.2566, 0.7033], ["O", 0.2214, 0.8435, 0.7764], ["O", 0.626, 0.8262, 0.3678], ["Ti", 0.1493, 0.7254, 0.3833], ["Ti", 0.0142, 0.9682, 0.3052], ["O", 0.2453, 0.8659, 0.5575], ["Ga", 0.7825, 0.9725, 0.3665], ["Ti", 0.0272, 0.065, 0.6827], ["O", 0.6668, 0.764, 0.7732], ["O", 0.6638, 0.6265, 0.5272], ["O", 0.7328, 0.4346, 0.7102], ["Ti", 0.3599, 0.9773, 0.3878], ["O", 0.9048, 0.8087, 0.5002], ["O", 0.8464, 0.4005, 0.5839], ["Ti", 0.6525, 0.3589, 0.3962], ["O", 0.8715, 0.7829, 0.6108], ["O", 0.3362, 0.5918, 0.5181], ["Ga", 0.1209, 0.4018, 0.6559], ["Ti", 0.319, 0.2385, 0.7414], ["O", 0.6869, 0.0022, 0.7893], ["O", 0.1666, 0.3755, 0.476], ["O", 0.0884, 0.9772, 0.6266], ["Ga", 0.4308, 0.437, 0.3691], ["O", 0.487, 0.0719, 0.5483], ["Ti", 0.4934, 0.754, 0.6439], ["O", 0.0839, 0.0219, 0.3735], ["O", 0.9177, 0.3995, 0.6815], ["O", 0.2792, 0.4307, 0.6363], ["O", 0.3341, 0.0943, 0.3467], ["O", 0.4549, 0.6502, 0.7007], ["O", 0.8243, 0.95, 0.4394], ["H", 0.4064, 0.3032, 0.2378], ["H", 0.4068, 0.0428, 0.2259], ["H", 0.8083, 0.4586, 0.241], ["H", 0.3988, 0.9569, 0.2752], ["H", 0.5223, 0.9882, 0.8688], ["H", 0.1616, 0.9198, 0.8651], ["H", 0.8867, 0.9155, 0.8801], ["H", 0.9451, 0.1318, 0.8376]]}, "definitions": "The barrier for holes is the channel's valence edge less the insulator's, and that for electrons is the insulator's conduction edge less the channel's. By our own rule, the glass's valence edge passes over one filled level for every 20 anions, which in oxides usually puts it 0.2 to 0.7 eV under the highest, and with nitrogen can put it further. Its conduction edge passes over up to as many empty levels that are spread over fewer than ten atoms.", "run_times": ["r²SCAN and HSE06 on the channel in our DFT code, 2 runs (3 to 12 atoms): 17 to 235 s each on 16 vCPUs (AMD EPYC, Intel Xeon).", "melt, quench and vibrations of the glass with PET-MAD, 6 runs (114 atoms): 1,503 to 3,183 s each on 4 vCPUs (AMD EPYC, Intel Xeon).", "r²SCAN relaxation of the glass in our DFT code, 6 runs (114 atoms): 190 to 636 s each on 16 vCPUs (AMD EPYC).", "levels of the glass in our DFT code, once with HSE06 and twice with dielectric-dependent PBE0, 6 runs (114 atoms): 344 to 808 s each on 16 vCPUs (AMD EPYC).", "melt and quench of the film with PET-MAD, 16 runs (163 atoms): 2,691 to 2,985 s each on 4 vCPUs (AMD EPYC).", "relaxation of the sheet on the film with PET-MAD and D3, 16 runs (199 atoms): 531 to 1,310 s each on 4 vCPUs (AMD EPYC, Intel Xeon).", "r²SCAN+rVV10 relaxation of the stack in our DFT code, 16 runs (199 atoms): 141 to 781 s each on 16 vCPUs (AMD EPYC, Intel Xeon)."]}